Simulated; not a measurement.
{"series": "Guests put into the same voids of amorphous Ru₇₀Ta₃₀, in which only the guest changes", "guest": "Sb", "host": "amorphous Ru₇₀Ta₃₀", "what": "One extra Sb atom, put in turn into each cell's roomiest void and the roomiest that lies 4.5 Å or more from that, and the lowest way that was found out of the place in which it comes to rest. That can be the site of a host atom, which it has pushed away. These are single hops, often uphill or with neighbours moving too, and not a path across the film.", "method": "Plane-wave PAW DFT in our DFT code, in neutral cells at the host's own lattice, with a Gaussian smearing of 0.1 eV and no vibrational terms. r²SCAN relaxed the atoms to about 0.025 eV/Å, and ran climbing-image elastic bands to 0.06, at the one k-point (¼, ¼, ¼) and without the program's default test that a top has only one unstable direction. Its energies are single points with a search for lower electronic states, on a shifted 2×2×2 mesh, with a smooth cutoff centred on 510 eV, and are extrapolated to no smearing. PBEsol and RPBE have the same structures, scaled to the host's volume in that functional, with no relaxation or search of their own, so a very low barrier can come out negative. They start from r²SCAN's state, or for a foreign guest from V to Ni afresh, with a moment on it.", "search": "The learned potential PET-MAD-S 1.6 let the guest fall, up to six times, to any lower state that it found within 2 Å or behind a barrier under 0.3 eV. It then pulled it in up to 16 directions until it rested in a well 2 Å or more away, and relaxed up to six of those paths. r²SCAN ran up to four of the lowest. From r²SCAN's start, another learned potential then made bands to up to 32 points around the guest, and r²SCAN ran up to three of the lowest. Where r²SCAN met a lower start, both searches proposed again from there, for up to six rounds in all. r²SCAN's lowest band from the last start that moves the guest 1.8 Å or more is given, with any that ends in a well preferred. In 1 of the voids a like guest's result pointed to a much lower path or site, so its path, or its whole structure with this guest in its place, was tried too, with more rounds from any lower start. ", "definitions": "The solution energy is the cell's with the guest, less the host's and that of an atom of the guest's element. Where the host relaxed to a lower state once the guest was taken out, that state is the reference (host_settled_by_eV). The barrier is the path's top over its start, and the top over the element is the sum of those two. Any settling of the glass along the path counts in its top and end. An element's reference is its crystal, relaxed in each functional: rhombohedral Sb. A rate is (kT/h) exp(−barrier/kT), with that prefactor assumed, for a guest that is already at the start. It ignores the hop back, and so is no rate of diffusion. Neighbours lie within 0.45 Å of the sum of the two covalent radii. Charges and volumes are Bader's, and are null where the program warned of unstable basins at or beside the guest, and for Be, whose charges proved erratic. Moments are Hirshfeld's, and in a host that is otherwise no magnet a small one on the cell alone may be an artefact. atoms_near lists those within 3.6 Å of the guest, by their x, y and z from it in Å. band is at the one k-point, and gives each image's distance of the guest from its start in Å, and its energy in eV. Of the other bands, an unfinished one was usually stopped as too high, so its top is no saddle, and one to no well ends under 0.05 eV below its top. band's_warnings are the program's own codes. estimated_change_at_a_relaxed_volume_eV comes from the pressures and the bulk modulus, and isn't included in any value.", "lab_check": "This missed its check. In 16 scored cases in glasses of metals alone, the main method's mean barrier was on average 48% from the measured activation energy of diffusion (Hahn et al., 1987; Dörner and Mehrer, 1991; Sharma et al., 1994; Faupel et al., 2003; Rigoni et al., 2024), and too low in all, where our mark was 20%. So these single hops' barriers and rates shouldn't be taken for those of long-range diffusion. Changes between guests in one glass were off by a mean of 0.18 eV, or 65% of their measured size, and 8 of the 8 over 0.3 eV had the right sign. Ag's mean barrier in CuZr was 32% over a doubtful measurement that we had set aside beforehand. No solution energy was checked.", "known_errors": "Sites differ, so in nitrides and carbides a case's mean solution energy has a standard error of about 0.24 eV (34% of its typical size), and its mean barrier one of 0.23 eV (18%). In other hosts those are 0.16 eV (26%) and 0.18 eV (16%). A missed path leaves a barrier too high, and a missed site leaves a solution energy too high and usually its barrier too low. A settling of the glass that no run exposed counts as binding, and leaves a solution energy too low. The later rounds of the search lowered the first round's top by over 0.1 eV in 161 of 791 voids. In 5% of hops the motion across the top is chiefly the host's, so the barrier of the guest's own step may differ. In 15 cases, a search twice as hard from another seed moved 90 solution energies by a mean of 0.24 eV (31% of their mean size): 22 down and 14 up by over 0.1 eV, and at worst by 2.0. It moved 88 barriers by a mean of 0.29 eV (22% of their mean size): 22 down and 24 up by over 0.1 eV, and at worst by 2.5. It moved those 15 cases' mean barriers by a mean of 0.16 eV (12% of their mean size). Going from the one k-point to the mesh moved 1309 barriers of voids and vacancies by a mean of 0.05 eV (5% of their mean size), and a 3×3×3 mesh then moved 16 voids' barriers by a mean of 0.02 eV (1% of their mean size). VASP's r²SCAN, on the same structures, differed from 23 barriers by a mean of 0.005 eV (0.5% of their mean size). The test of a top's order left 13 voids' barriers unchanged, 12 of them in metallic glasses. Three more, in trial cells of nitrides, gave no comparison, as the repeat found a lower start. No larger cell was tried.", "the_host": {"cells": "3 periodic cells with no surface, chosen from four or five for a low energy and no strong Bragg peak, though so small a cell can be partly ordered or demixed. Learned potentials quenched them from the melt (NEP89, under 1 GPa, at about 100 K/ps; PET-MAD-S 1.6 at about 60 K/ps). The learned PET-MAD-S 1.6 annealed each briefly and kept whichever of 460 or more local disturbances, swaps of unlike atoms among them, lowered it, and r²SCAN relaxed it to about zero stress. Such a glass can still settle further, and a deposited film can be more porous, less pure or crystalline.", "atoms_in_a_cell": {"Ru": 70, "Ta": 30}, "in_r²SCAN_without_spin": {"density_g_cm3": 13.65, "one_cell's_rough_bulk_modulus_GPa": 280, "states_at_the_Fermi_level_per_eV_and_atom": 0.82, "mean_Bader_charges_e": {"Ru": -0.55, "Ta": 1.28}}}, "over_the_voids": {"solution_energy_eV": {"count": 6, "mean": {"PBEsol": 0.22, "RPBE": 0.44}, "r²SCAN's_range": [-0.23, 1.29], "r²SCAN's_standard_error": 0.25, "methods'_agreement_beyond_0.05_eV": {"on_each_member's_sign": {"agree": 4}, "on_each_pair's_order": {"agree": 15, "disagree": 0}}}, "barrier_eV": {"count": 6, "mean": {"r²SCAN": 1.45, "PBEsol": 1.54, "RPBE": 1.37}, "r²SCAN's_range": [0.68, 2.53], "r²SCAN's_standard_error": 0.26, "methods'_agreement_beyond_0.05_eV": {"on_each_member's_sign": {"agree": 6, "disagree": 0}, "on_each_pair's_order": {"agree": 15, "disagree": 0}}}, "top_over_the_element_eV": {"count": 6, "mean": {"r²SCAN": 1.85, "PBEsol": 1.76, "RPBE": 1.81}, "r²SCAN's_range": [1.26, 2.42], "r²SCAN's_standard_error": 0.18, "methods'_agreement_beyond_0.05_eV": {"on_each_member's_sign": {"agree": 6, "disagree": 0}, "on_each_pair's_order": {"agree": 14, "disagree": 0}}}}, "voids": [{"cell": 1, "took_the_site_of_a_host_atom": "Ru", "solution_energy_eV": {"r²SCAN": 1.29, "PBEsol": 1.26, "RPBE": 1.35}, "barrier_eV": {"r²SCAN": 0.68, "PBEsol": 0.58, "RPBE": 0.54}, "top_over_the_element_eV": {"r²SCAN": 1.96, "PBEsol": 1.83, "RPBE": 1.89}, "end_over_start_eV": {"r²SCAN": -0.28, "PBEsol": -0.27, "RPBE": -0.31}, "log10_of_the_hop's_rate_per_s": {"100 °C": {"r²SCAN": 3.8, "PBEsol": 5.1, "RPBE": 5.6, "spread": 1.8}, "400 °C": {"r²SCAN": 8.1, "PBEsol": 8.8, "RPBE": 9.1, "spread": 1.0}}, "in_r²SCAN": {"start's_distance_from_the_void_Å": 1.2, "at_the_start": {"neighbours": {"Ru": {"count": 6, "shortest_Å": 2.53, "mean_Å": 2.65}, "Ta": {"count": 4, "shortest_Å": 2.75, "mean_Å": 3.02}}, "charge_e": -0.06, "volume_Å³": 17.7, "moment_μB": 0.0, "atoms_near": "Ru -1.01 -0.74 2.20; Ru 2.55 -0.28 -0.06; Ru -0.08 -1.48 -2.10; Ru -1.28 1.10 -1.94; Ru 1.19 2.17 -0.82; Ta 0.25 1.89 1.98; Ta -2.49 -1.08 -0.78; Ta 0.46 -2.92 0.47; Ru 1.84 -0.60 2.37; Ru 1.90 0.47 -2.81; Ta -2.99 1.78 0.31"}, "host_atoms_displaced_over_1_Å_at_the_start": {"Ru": 1}, "rise_in_the_cell's_pressure_on_insertion_GPa": 3.71, "estimated_change_at_a_relaxed_volume_eV": {"solution_energy": -0.24, "barrier": -0.02}, "at_the_top": {"neighbours": {"Ru": {"count": 5, "shortest_Å": 2.63, "mean_Å": 2.82}, "Ta": {"count": 5, "shortest_Å": 2.65, "mean_Å": 2.88}}, "charge_e": -0.37, "volume_Å³": 19.4, "moment_μB": 0.0}, "moving_most_across_the_top": "the guest", "at_the_end": {"neighbours": {"Ru": {"count": 7, "shortest_Å": 2.6, "mean_Å": 2.74}, "Ta": {"count": 5, "shortest_Å": 2.8, "mean_Å": 3.02}}, "charge_e": -0.15, "volume_Å³": 18.2, "moment_μB": 0.0}, "jump_Å": 2.29, "neighbours_left_behind": 4, "other_atoms_that_moved_over_1_Å": ["Ru 2.5", "Ru 1.8", "Ta 1.5", "Ru 1.2"], "band": [[0.0, 0.0], [0.0, 0.11], [0.2, 0.48], [0.8, 0.74], [1.2, 0.63], [1.4, 0.45], [1.4, 0.57], [1.6, 0.67], [2.1, 0.62], [2.2, 0.33], [2.3, 0.0]], "other_bands'_tops_eV": ["1.33 (unfinished)", "1.83 (unfinished)", "1.98 (unfinished)", "1.99 (unfinished)"], "moved_with_spin": false, "rise_in_the_cell's_pressure_from_start_to_top_GPa": 0.13}}, {"cell": 1, "took_the_site_of_a_host_atom": "Ru", "solution_energy_eV": {"r²SCAN": 0.97, "PBEsol": 0.92}, "barrier_eV": {"r²SCAN": 1.09, "PBEsol": 1.13, "RPBE": 1.02}, "top_over_the_element_eV": {"r²SCAN": 2.06, "PBEsol": 2.05, "RPBE": 2.02}, "end_over_start_eV": {"r²SCAN": 0.84, "PBEsol": 0.87, "RPBE": 0.81}, "log10_of_the_hop's_rate_per_s": {"100 °C": {"r²SCAN": -1.9, "PBEsol": -2.4, "RPBE": -0.9, "spread": 1.5}, "400 °C": {"r²SCAN": 5.0, "PBEsol": 4.7, "RPBE": 5.5, "spread": 0.8}}, "in_r²SCAN": {"start's_distance_from_the_void_Å": 1.9, "at_the_start": {"neighbours": {"Ru": {"count": 7, "shortest_Å": 2.67, "mean_Å": 2.79}, "Ta": {"count": 4, "shortest_Å": 2.76, "mean_Å": 2.97}}, "charge_e": -0.11, "volume_Å³": 18.6, "moment_μB": 0.0, "atoms_near": "Ru -1.58 1.82 1.14; Ru 0.88 1.26 2.18; Ru -1.81 -1.92 0.51; Ru 1.16 -1.42 2.00; Ru -0.47 1.09 -2.46; Ta -0.49 -1.90 -1.94; Ta 0.71 2.78 -0.23; Ru -2.79 0.19 -0.80; Ta 2.93 0.41 0.75; Ru -1.07 -0.58 2.90; Ta 2.13 0.65 -2.30; Ru 2.16 -1.89 -1.64; Ru 0.88 -3.24 0.19"}, "host_atoms_displaced_over_1_Å_at_the_start": {"Ru": 2, "Ta": 1}, "rise_in_the_cell's_pressure_on_insertion_GPa": 3.81, "estimated_change_at_a_relaxed_volume_eV": {"solution_energy": -0.25, "barrier": -0.09}, "at_the_top": {"neighbours": {"Ru": {"count": 7, "shortest_Å": 2.59, "mean_Å": 2.84}, "Ta": {"count": 5, "shortest_Å": 2.86, "mean_Å": 3.1}}, "charge_e": -0.07, "volume_Å³": 19.3, "moment_μB": 0.0, "atoms_near": "Ru 2.06 0.36 1.53; Ru -1.72 -0.97 -1.70; Ru -0.96 2.01 1.56; Ru -0.68 -2.70 0.08; Ta 1.84 1.99 -0.92; Ru 0.19 -1.63 2.39; Ta -2.64 -0.19 1.22; Ta 0.84 -2.10 -1.91; Ru 0.69 0.36 -2.95; Ru 2.20 -2.23 0.88; Ta -1.24 1.83 -2.40; Ru -0.32 3.41 -0.66; Ta 0.32 0.79 3.42; Ru -2.83 2.17 -0.35"}, "moving_most_across_the_top": "Ru, 5.5 Å from the guest", "at_the_end": {"neighbours": {"Ru": {"count": 7, "shortest_Å": 2.56, "mean_Å": 2.89}, "Ta": {"count": 5, "shortest_Å": 2.82, "mean_Å": 2.97}}, "charge_e": -0.1, "volume_Å³": 18.7, "moment_μB": 0.0}, "jump_Å": 2.28, "neighbours_left_behind": 5, "other_atoms_that_moved_over_1_Å": ["Ru 2.1", "Ta 1.8", "Ta 1.6", "Ru 1.4", "Ta 1.1"], "band": [[0.0, 0.0], [0.1, 0.09], [0.4, 0.42], [0.7, 0.61], [1.1, 0.68], [1.3, 0.82], [1.6, 1.01], [1.8, 0.94], [1.9, 0.89], [2.1, 0.78], [2.3, 0.71]], "other_bands'_tops_eV": ["3.34 (unfinished)", "3.69 (unfinished)"], "moved_with_spin": false, "rise_in_the_cell's_pressure_from_start_to_top_GPa": 0.65}}, {"cell": 2, "doubts": ["Some of these results are doubtful; see the notes after them."], "solution_energy_eV": {"r²SCAN": 0.27, "PBEsol": 0.06, "RPBE": 0.31}, "barrier_eV": {"r²SCAN": 1.71, "PBEsol": 1.82, "RPBE": 1.65}, "top_over_the_element_eV": {"r²SCAN": 1.98, "PBEsol": 1.88, "RPBE": 1.96}, "end_over_start_eV": {"r²SCAN": 1.1, "PBEsol": 1.17, "RPBE": 1.08}, "log10_of_the_hop's_rate_per_s": {"100 °C": {"r²SCAN": -10.2, "PBEsol": -11.7, "RPBE": -9.4, "spread": 2.3}, "400 °C": {"r²SCAN": 0.3, "PBEsol": -0.5, "RPBE": 0.8, "spread": 1.3}}, "in_r²SCAN": {"start's_distance_from_the_void_Å": 0.7, "at_the_start": {"neighbours": {"Ru": {"count": 6, "shortest_Å": 2.53, "mean_Å": 2.77}, "Ta": {"count": 5, "shortest_Å": 2.68, "mean_Å": 2.86}}, "charge_e": -0.31, "volume_Å³": 18.2, "moment_μB": 0.0, "atoms_near": "Ru -1.66 0.60 -1.81; Ru -2.43 0.47 0.91; Ru 0.40 2.63 0.04; Ta 2.04 0.05 1.74; Ru 0.71 -1.38 -2.22; Ru 0.91 -2.62 0.36; Ta -1.33 -2.33 -0.87; Ta -0.84 -1.64 2.15; Ta 2.22 1.25 -1.26; Ta -0.55 1.98 2.38; Ru 2.95 -1.33 -0.64"}, "host_atoms_displaced_over_1_Å_at_the_start": {"Ru": 1}, "rise_in_the_cell's_pressure_on_insertion_GPa": 3.45, "estimated_change_at_a_relaxed_volume_eV": {"solution_energy": -0.21, "barrier": -0.14}, "at_the_top": {"neighbours": {"Ru": {"count": 5, "shortest_Å": 2.55, "mean_Å": 2.62}, "Ta": {"count": 5, "shortest_Å": 2.72, "mean_Å": 2.94}}, "charge_e": -0.14, "volume_Å³": 18.4, "moment_μB": 0.0, "atoms_near": "Ru -0.70 1.95 1.49; Ru -0.16 2.23 -1.25; Ru 2.12 -1.19 0.85; Ru 1.97 -0.06 -1.77; Ta 0.18 -2.58 -0.85; Ru -1.94 -0.77 1.80; Ta 0.44 -0.21 2.77; Ta -0.91 0.22 -2.78; Ta -2.63 1.31 -0.14; Ta -2.68 -1.91 -0.25"}, "moving_most_across_the_top": "Ru, 4.1 Å from the guest", "at_the_end": {"neighbours": {"Ru": {"count": 6, "shortest_Å": 2.59, "mean_Å": 2.75}, "Ta": {"count": 5, "shortest_Å": 2.85, "mean_Å": 2.92}}, "charge_e": -0.07, "volume_Å³": 18.1, "moment_μB": 0.0}, "jump_Å": 2.26, "neighbours_left_behind": 5, "other_atoms_that_moved_over_1_Å": ["Ta 2.2", "Ru 1.7"], "band": [[0.0, 0.0], [0.1, 0.19], [0.4, 0.56], [0.5, 0.67], [0.9, 1.18], [1.5, 1.63], [1.8, 1.68], [1.9, 1.78], [2.1, 1.29], [2.2, 0.97], [2.3, 1.03]], "band's_warnings": ["neb_end_point"], "other_bands'_tops_eV": ["1.96", "2.23 (unfinished)", "2.47 (unfinished)", "2.48 (unfinished)", "3.10 (unfinished)"], "moved_with_spin": false, "rise_in_the_cell's_pressure_from_start_to_top_GPa": 1.01}, "notes_on_the_results": {"doubts": ["The motion across the top is chiefly that of other atoms, so the barrier of the hopping atom's own step may differ."]}}, {"cell": 2, "took_the_site_of_a_host_atom": "Ru", "solution_energy_eV": {"r²SCAN": -0.1, "PBEsol": -0.33, "RPBE": -0.04}, "barrier_eV": {"r²SCAN": 2.53, "PBEsol": 2.63, "RPBE": 2.41}, "top_over_the_element_eV": {"r²SCAN": 2.42, "PBEsol": 2.31, "RPBE": 2.37}, "end_over_start_eV": {"r²SCAN": 2.38, "PBEsol": 2.47, "RPBE": 2.3}, "log10_of_the_hop's_rate_per_s": {"100 °C": {"r²SCAN": -21.2, "PBEsol": -22.7, "RPBE": -19.7, "spread": 3.0}, "400 °C": {"r²SCAN": -5.8, "PBEsol": -6.6, "RPBE": -4.9, "spread": 1.7}}, "in_r²SCAN": {"start's_distance_from_the_void_Å": 1.6, "at_the_start": {"neighbours": {"Ru": {"count": 9, "shortest_Å": 2.58, "mean_Å": 2.81}, "Ta": {"count": 3, "shortest_Å": 2.95, "mean_Å": 3.01}}, "charge_e": 0.13, "volume_Å³": 17.6, "moment_μB": 0.0}, "host_atoms_displaced_over_1_Å_at_the_start": {"Ru": 2}, "rise_in_the_cell's_pressure_on_insertion_GPa": 3.11, "estimated_change_at_a_relaxed_volume_eV": {"solution_energy": -0.17, "barrier": -0.07}, "at_the_top": {"neighbours": {"Ru": {"count": 8, "shortest_Å": 2.49, "mean_Å": 2.71}, "Ta": {"count": 3, "shortest_Å": 2.83, "mean_Å": 3.0}}, "charge_e": 0.17, "volume_Å³": 16.6, "moment_μB": 0.0, "atoms_near": "Ru -1.91 -1.13 1.14; Ru 2.37 0.41 0.89; Ru -0.67 1.39 -2.05; Ru -1.40 -1.60 -1.58; Ru -0.99 2.05 1.57; Ru 0.23 -0.09 2.79; Ta 1.05 2.60 -0.40; Ta 1.24 -2.35 -1.14; Ru 1.27 -2.15 1.46; Ru 1.73 0.09 -2.41; Ta -3.10 0.71 -0.84; Ru 1.36 2.37 2.33"}, "moving_most_across_the_top": "Ru, 2.8 Å from the guest", "at_the_end": {"neighbours": {"Ru": {"count": 8, "shortest_Å": 2.55, "mean_Å": 2.68}, "Ta": {"count": 3, "shortest_Å": 2.81, "mean_Å": 3.07}}, "charge_e": 0.2, "volume_Å³": 16.2, "moment_μB": 0.0}, "jump_Å": 1.92, "neighbours_left_behind": 4, "other_atoms_that_moved_over_1_Å": ["Ru 2.0", "Ta 1.7", "Ru 1.1", "Ru 1.1"], "band": [[0.0, 0.0], [0.1, 0.03], [0.1, 0.31], [0.2, 0.74], [0.6, 1.35], [1.0, 2.21], [1.3, 2.6], [1.5, 2.65], [1.8, 2.55], [1.9, 2.51], [1.9, 2.48]], "other_bands'_tops_eV": ["2.92 (unfinished)", "3.84 (unfinished)"], "moved_with_spin": false, "rise_in_the_cell's_pressure_from_start_to_top_GPa": 0.6}}, {"cell": 3, "solution_energy_eV": {"PBEsol": -0.15, "RPBE": 0.17}, "barrier_eV": {"PBEsol": 1.44, "RPBE": 1.2}, "top_over_the_element_eV": {"PBEsol": 1.28, "RPBE": 1.37}, "end_over_start_eV": {"PBEsol": 1.13, "RPBE": 0.95}, "log10_of_the_hop's_rate_per_s": {"100 °C": {"r²SCAN": -3.7, "PBEsol": -6.5, "RPBE": -3.3, "spread": 3.2}, "400 °C": {"r²SCAN": 3.9, "PBEsol": 2.4, "RPBE": 4.2, "spread": 1.8}}, "in_r²SCAN": {"start's_distance_from_the_void_Å": 3.2, "at_the_start": {"neighbours": {"Ru": {"count": 8, "shortest_Å": 2.55, "mean_Å": 2.75}, "Ta": {"count": 4, "shortest_Å": 3.07, "mean_Å": 3.23}}, "charge_e": 0.26, "volume_Å³": 17.5, "moment_μB": 0.0, "atoms_near": "Ru -1.28 -0.16 2.20; Ru 1.60 1.85 -0.96; Ru -2.10 -1.20 -1.12; Ru -1.26 1.78 -1.53; Ru 2.01 -0.58 -1.66; Ru 1.90 -1.82 0.59; Ru 0.68 1.61 2.36; Ta 0.11 -2.39 -1.94; Ru -0.34 -2.47 1.97; Ta -0.95 2.98 0.70; Ta -3.13 0.87 0.50; Ta 3.04 0.96 1.06; Ru 1.53 -0.77 2.95"}, "host_atoms_displaced_over_1_Å_at_the_start": {"Ru": 9, "Ta": 3}, "rise_in_the_cell's_pressure_on_insertion_GPa": 3.55, "estimated_change_at_a_relaxed_volume_eV": {"solution_energy": -0.23, "barrier": -0.04}, "at_the_top": {"neighbours": {"Ru": {"count": 8, "shortest_Å": 2.47, "mean_Å": 2.65}, "Ta": {"count": 1, "shortest_Å": 2.97, "mean_Å": 2.97}}, "charge_e": 0.3, "volume_Å³": 16.5, "moment_μB": 0.0}, "moving_most_across_the_top": "Ta, 3.0 Å from the guest", "at_the_end": {"neighbours": {"Ru": {"count": 9, "shortest_Å": 2.47, "mean_Å": 2.73}, "Ta": {"count": 2, "shortest_Å": 3.05, "mean_Å": 3.24}}, "charge_e": 0.33, "volume_Å³": 16.8, "moment_μB": 0.0}, "jump_Å": 2.44, "neighbours_left_behind": 6, "other_atoms_that_moved_over_1_Å": ["Ta 2.2", "Ru 2.0", "Ru 1.4"], "band": [[0.0, 0.0], [0.3, 0.19], [0.6, 0.43], [1.1, 0.67], [1.7, 0.88], [2.1, 1.14], [2.4, 0.96]], "other_bands'_tops_eV": ["1.80", "2.04", "2.43", "2.31 (unfinished)", "2.64 (unfinished)", "2.88 (unfinished)"], "moved_with_spin": false, "rise_in_the_cell's_pressure_from_start_to_top_GPa": 0.32}}, {"cell": 3, "solution_energy_eV": {"r²SCAN": -0.23, "PBEsol": -0.43, "RPBE": -0.12}, "barrier_eV": {"r²SCAN": 1.49, "PBEsol": 1.62, "RPBE": 1.38}, "top_over_the_element_eV": {"r²SCAN": 1.26, "PBEsol": 1.2, "RPBE": 1.26}, "end_over_start_eV": {"r²SCAN": 0.7, "PBEsol": 0.9, "RPBE": 0.72}, "log10_of_the_hop's_rate_per_s": {"100 °C": {"r²SCAN": -7.2, "PBEsol": -9.0, "RPBE": -5.8, "spread": 3.2}, "400 °C": {"r²SCAN": 2.0, "PBEsol": 1.0, "RPBE": 2.8, "spread": 1.8}}, "host_settled_by_eV": {"r²SCAN": 0.26}, "in_r²SCAN": {"start's_distance_from_the_void_Å": 0.7, "at_the_start": {"neighbours": {"Ru": {"count": 5, "shortest_Å": 2.58, "mean_Å": 2.62}, "Ta": {"count": 4, "shortest_Å": 2.71, "mean_Å": 2.85}}, "charge_e": -0.15, "volume_Å³": 17.8, "moment_μB": 0.0}, "host_atoms_displaced_over_1_Å_at_the_start": {"Ru": 6}, "rise_in_the_cell's_pressure_on_insertion_GPa": 2.96, "estimated_change_at_a_relaxed_volume_eV": {"solution_energy": -0.16, "barrier": -0.11}, "at_the_top": {"neighbours": {"Ru": {"count": 6, "shortest_Å": 2.53, "mean_Å": 2.81}, "Ta": {"count": 4, "shortest_Å": 2.73, "mean_Å": 2.92}}, "charge_e": -0.15, "volume_Å³": 19.3, "moment_μB": 0.0, "atoms_near": "Ru -1.96 1.01 1.25; Ru 1.34 2.09 0.77; Ta -0.30 -2.23 -1.54; Ru 0.17 -2.46 1.27; Ta -0.40 0.54 -2.71; Ta 1.97 -0.53 1.93; Ru 2.15 -1.98 -0.45; Ru -0.98 2.68 -0.80; Ru -2.82 0.19 -1.16; Ru 0.34 1.46 3.00; Ta -1.13 -0.77 3.08; Ru -2.58 -2.20 1.03; Ru 2.23 -0.76 -2.68; Ru 3.40 1.05 -0.20"}, "moving_most_across_the_top": "Ta, 2.7 Å from the guest", "at_the_end": {"neighbours": {"Ru": {"count": 6, "shortest_Å": 2.54, "mean_Å": 2.66}, "Ta": {"count": 4, "shortest_Å": 2.76, "mean_Å": 3.1}}, "charge_e": -0.01, "volume_Å³": 18.8, "moment_μB": 0.0}, "jump_Å": 3.08, "neighbours_left_behind": 6, "other_atoms_that_moved_over_1_Å": ["Ta 1.5", "Ta 1.0"], "band": [[0.0, 0.0], [0.1, 0.22], [0.2, 0.4], [0.3, 0.55], [0.8, 1.05], [1.3, 1.4], [1.5, 1.48], [1.8, 1.33], [2.3, 1.12], [3.0, 0.82], [3.1, 0.71]], "other_bands'_tops_eV": ["1.82", "1.87 (unfinished)", "2.34 (unfinished)"], "moved_with_spin": false, "rise_in_the_cell's_pressure_from_start_to_top_GPa": 0.96}}], "run_times": ["a search for paths on the learned potential PET-MAD-S 1.6 (101 atoms): 5,201 s on 16 vCPUs (AMD EPYC).", "r²SCAN relaxations and elastic bands in our DFT code, for a guest in a void, 13 runs (101 atoms): 46 to 216 s each on one H100.", "searches for saddles and their ends with a learned potential, and not DFT, 6 runs (101 atoms): 18 to 82 s each on one shared H100.", "searches for lower electronic states, and single points in r²SCAN, PBEsol and RPBE, in our DFT code, 8 runs (100 to 101 atoms): 60 to 154 s each on one H100.", "r²SCAN relaxation of an element's crystal in our DFT code (2 atoms): 18 s on 8 vCPUs (AMD EPYC).", "PBEsol relaxation of an element's crystal in our DFT code (2 atoms): 12 s on 8 vCPUs (AMD EPYC).", "RPBE relaxation of an element's crystal in our DFT code (2 atoms): 16 s on 8 vCPUs (AMD EPYC).", "searches for lower electronic states, and single points in r²SCAN, PBEsol and RPBE, in our DFT code, 2 runs (100 atoms): 44 to 48 s each on one H200."]}